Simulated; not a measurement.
{"formula": "C16H22N2", "space_group": "P-1", "property": "orbital make-up of the electronic states", "method": {"name": "r²SCAN+rVV10, with Löwdin's projections of the states", "program": "our DFT code", "known_error": "In our tests on 61 crystals, our DFT code and VASP agreed within 0.05 eV on a centre and 1 point on a share nine times in ten, but another choice of orbitals often changes a share by 10 to 60% of itself, and typically moves a centre by 0.1 eV, or by 0.3 for an early metal's d and 0.7 for a metal's p."}, "notes": ["Our DFT code projects the states on free atoms' orbitals, made orthogonal by Löwdin's method, and our own script averages over energy, so counts and shares are approximate.", "A shell's centre is the mean energy of the middle 80% of its filled states, over all its element's atoms, and its marks are the means around their 10% and 90% points. Its count includes its share of the bonds, so a formally empty shell has one too.", "Energies are from the valence-band top, and states are counted down to −12 eV. A shell may have gaps between its marks, so its centre is a mean and needn't be a level. Weight in a distant band can pull a mark far out, and the centre too.", "The shares of the highest filled and the lowest empty state are means over any states that are degenerate with them. Those within 0.3 eV can differ, since a flatter band nearby can outweigh that state.", "The rest of the states lies in shells that aren't named, such as most elements' outer s, or in no orbital, as between the atoms.", "The remaining notes are on the crystal's structure and ground state.", "In a crystal of molecules, the gap in r²SCAN+rVV10 was typically 35 to 45% narrower than by G₀W₀ in our tests."], "caution": "Some of these results are doubtful; see the notes after them.", "values": {"filled_shells": {"C 2p": {"electrons_per_atom": 2.9, "centre_eV": -5.2, "lower_mark_eV": -9.4, "upper_mark_eV": -1.9}, "H 1s": {"electrons_per_atom": 0.7, "centre_eV": -5.89, "lower_mark_eV": -10.5, "upper_mark_eV": -2.9}, "N 2p": {"electrons_per_atom": 3.9, "centre_eV": -5.51, "lower_mark_eV": -9.7, "upper_mark_eV": -1.2}}, "shares_within_0.3_eV_of_the_valence_band_top_percent": {"C 2p": 80, "N 2p": 13, "H 1s": 6, "the rest": 1}, "shares_within_0.3_eV_of_the_conduction_band_bottom_percent": {"C 2p": 88, "H 1s": 4, "N 2p": 1, "the rest": 7}, "shares_of_the_highest_filled_state_percent": {"C 2p": 81, "N 2p": 12, "H 1s": 6, "the rest": 1}, "shares_of_the_lowest_empty_state_percent": {"C 2p": 87, "H 1s": 4, "N 2p": 1, "the rest": 8}}, "structure": {"cell": {"a": 7.819, "b": 8.738, "c": 10.402, "alpha": 68.63, "beta": 75.64, "gamma": 80.46}, "sites": [["C", "2i", 0.0437, 0.2941, 0.3533], ["C", "2i", 0.0495, 0.7755, 0.8088], ["C", "2i", 0.0804, 0.31, 0.2078], ["C", "2i", 0.0749, 0.8071, 0.9345], ["C", "2i", 0.1473, 0.359, 0.4087], ["C", "2i", 0.1559, 0.8369, 0.6771], ["C", "2i", 0.2247, 0.3962, 0.1177], ["C", "2i", 0.2539, 0.8776, 0.9019], ["C", "2i", 0.2914, 0.4411, 0.3172], ["C", "2i", 0.2716, 0.3963, 0.7297], ["C", "2i", 0.2846, 0.0155, 0.7575], ["C", "2i", 0.304, 0.9414, 0.6412], ["C", "2i", 0.3292, 0.4598, 0.1732], ["C", "2i", 0.385, 0.2473, 0.8054], ["C", "2i", 0.3959, 0.9901, 0.2266], ["C", "2i", 0.4394, 0.1185, 0.7315], ["H", "2i", 0.0317, 0.1048, 0.0362], ["H", "2i", 0.0671, 0.6943, 0.0268], ["H", "2i", 0.1167, 0.3461, 0.5195], ["H", "2i", 0.1308, 0.9766, 0.2531], ["H", "2i", 0.1576, 0.8279, 0.4732], ["H", "2i", 0.1423, 0.3637, 0.7304], ["H", "2i", 0.1635, 0.1003, 0.7533], ["H", "2i", 0.2547, 0.4128, 0.0061], ["H", "2i", 0.2478, 0.8072, 0.241], ["H", "2i", 0.2464, 0.4918, 0.7782], ["H", "2i", 0.2611, 0.9227, 0.9856], ["H", "2i", 0.3034, 0.0397, 0.5392], ["H", "2i", 0.3143, 0.1886, 0.9136], ["H", "2i", 0.3367, 0.4524, 0.6194], ["H", "2i", 0.3762, 0.4908, 0.3578], ["H", "2i", 0.3601, 0.7783, 0.9017], ["H", "2i", 0.3705, 0.0911, 0.2689], ["H", "2i", 0.4421, 0.5253, 0.1042], ["H", "2i", 0.4192, 0.0477, 0.1112], ["H", "2i", 0.4318, 0.8678, 0.631], ["H", "2i", 0.4738, 0.1853, 0.6173], ["H", "2i", 0.5034, 0.2895, 0.8157], ["N", "2i", 0.1016, 0.7941, 0.5804], ["N", "2i", 0.2368, 0.898, 0.2826]], "relaxed_in": "r²SCAN+rVV10", "starting_structure": "a measured one from the Crystallography Open Database"}, "ground_state": {"method": "r²SCAN+rVV10", "program": "our DFT code", "energy_above_hull_meV_per_atom": 94, "magnetic_order": "none"}, "notes_on_the_results": {"notes": ["What a shell has below the lowest energy that is counted, as in the 2s bands of N, O and F, is left out, so its count can be short. That limit may run through a band here, so the marks and centres of H 1s may depend on it.", "The remaining notes are on the crystal's structure and ground state.", "Its volume ends 7% smaller than in the measured structure from which it began. The calculation leaves out thermal and zero-point expansion."]}, "run_times": {"this_property": ["Our DFT code, r²SCAN+rVV10 single point with density of states (80 atoms, 36 k-points, 336-point k-mesh for the density of states): 2.7 min on 16 vCPUs (AMD EPYC)."]}}